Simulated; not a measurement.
{"formula": "CmI2Cl", "space_group": "C2/m", "property": "relaxed structure and formation energy", "method": {"name": "r²SCAN+rVV10", "program": "dft", "known_error": "On compounds of Pa to Cm in our tests, with or without rVV10, it missed over 50 measured formation enthalpies by 0.07 to 0.08 eV per atom and 147 volumes by 2.2% on average."}, "notes": ["DFT took every step of the relaxation. No distortion of lower symmetry was looked for, except any that an order of spins or orbitals brings, so the crystal may be unstable against one.", "The values with spin–orbit coupling rest on a further run, with no atom moved and the spins started along c. All the others leave it out. With Pa to Cm we haven't tested the coupling's effect on the formation energy against measurement, and it can differ much between functionals and between programs.", "The hull is built from a list of measured and predicted phases of these elements, in the same method. Most of those were relaxed by a learned potential and then loosely by DFT, which in a few left the potential's cell as it was.", "In our tests the cohesive energies of Th to Cm missed by up to 1 eV per atom.", "The density takes Cm's mass number as 247.", "Our list of phases has no other structure of this formula, so none was compared.", "Nearly all the compounds of Cm from which the hull is built are copies of like elements' compounds, so a missing competing phase is likelier than usual.", "Curium has no stable isotope, so this crystal is radioactive.", "The gap of a halide in r²SCAN+rVV10 is typically 25 to 35% too narrow, by our tests.", "With spin–orbit coupling a gap in r²SCAN+rVV10 is usually too narrow, so it needn't be nearer the real one than the gap without.", "r²SCAN+rVV10 can choose the wrong magnetic order, or give one to a crystal that really has none."], "structure": {"cell": {"a": 7.659, "b": 12.623, "c": 7.291, "beta": 108.99}, "sites": [["Cm", "4g", 0, 0.1617, 0], ["I", "8j", 0.2491, 0.1672, 0.7434], ["Cl", "4i", 0.1924, 0, 0.219]], "relaxed_in": "r²SCAN+rVV10", "before_relaxation": {"source": "a guess, made by putting other elements into another crystal's structure, with its cell estimated from like compounds, by learned potentials and a fit to DFT's volumes", "space_group": "C2/m", "cell": {"a": 7.812, "b": 12.725, "c": 7.804, "beta": 108.5}, "sites": [["Cm", "4g", 0, 0.1609, 0], ["I", "8j", 0.2442, 0.1756, 0.7614], ["Cl", "4i", 0.1794, 0, 0.1968]]}}, "values": {"formation_energy_eV_per_atom": -1.843, "energy_above_hull_meV_per_atom": 57, "cohesive_energy_eV_per_atom": 3.93, "band_gap_eV": 2.75, "gap_is_direct": false, "least_direct_gap_eV": 2.78, "density_g_per_cm3": 5.35, "volume_Å3_per_atom": 41.65, "magnetic_order": "antiferromagnetic", "kind_of_order_is_decided_in_this_method": true, "net_moment_μB_per_formula_unit": 0.0, "formation_energy_with_spin_orbit_eV_per_atom": -1.814, "band_gap_with_spin_orbit_eV": 2.41, "dimensions_of_bonding": 2, "is_polar": false, "nearest_neighbours_Å": {"Cm–Cl": 2.71, "Cm–I": 3.08}, "neighbours": {"Cm": "2 Cl at 2.71 Å (82° apart) and 4 I at 3.08 Å [CmCl₂I₄ octahedron, angles 82 to 93°]", "I": "2 Cm at 3.08 Å (92° apart)", "Cl": "2 Cm at 2.71 Å (98° apart)"}, "lowest_mixture_of_other_formulas": [{"formula": "CmI3", "space_group": "Cmcm", "share_of_atoms": 0.667, "formation_energy_eV_per_atom": -1.534, "structure_is_by_analogy": true}, {"formula": "CmCl3", "space_group": "P6_3/m", "share_of_atoms": 0.333, "formation_energy_eV_per_atom": -2.631}], "energy_above_that_mixture_meV_per_atom": 57}, "notes_on_the_results": {"notes": ["Through its 4 I and 2 Cl, Cm shares edges with 3 Cm.", "The strongest bonds, judged by their lengths, form layers, and the shortest contact between those is I–I at 4.12 Å.", "The formation energy is relative to antiferromagnetic distorted double hcp Cm, solid I₂ and Cl₂ molecules.", "The relaxed crystal is itself among the listed phases, one built by analogy with a form of GdI₂Cl.", "The band gap is indirect, from the zone-boundary point k = (0, 1, 0) to the zone-boundary point k = (0, 1, 0.5). The least direct gap lies at the zone-boundary point k = (0, 1, 0). Here k is in the reciprocal axes of the conventional cell."]}, "run_times": {"relaxation_and_ground_state": ["r²SCAN+rVV10 single point, 7 runs (8 atoms, spin-polarised): from 43 s (30 k-points, light settings) to 95 s (48 k-points, light settings) on 4 vCPUs (Intel Xeon), summing to 7.5 min.", "r²SCAN+rVV10 single point, 18 runs (spin-polarised, light settings): from 17 s (16 atoms, 15 k-points) to 56 s (16 atoms, 48 k-points) on 16 vCPUs (Intel Xeon), summing to 9.2 min.", "r²SCAN+rVV10 relaxation, 6 runs (8 atoms, spin-polarised): from 44 s (30 k-points, 2 steps) to 5.3 min (5×5×5 k-mesh, 7 steps) on 16 vCPUs (Intel Xeon), summing to 13 min.", "r²SCAN+rVV10 single point with band energies, 2 runs (8 atoms, 5×5×5 k-mesh, spin-polarised): 70 s (bands at 27 k-points) and 2.0 min (bands at 78 k-points) on 16 vCPUs (Intel Xeon).", "r²SCAN+rVV10 single point with band energies (8 atoms, 3×3×3 k-mesh, bands at 11 k-points, spin-polarised): 2.3 min on 4 vCPUs (Intel Xeon).", "r²SCAN+rVV10+SOC single point with band energies, 2 runs (8 atoms, 3×3×3 k-mesh): 2.9 min (bands at 11 k-points) and 14 min (with a search for the band edges over many further k-points) on 16 vCPUs (Intel Xeon).", "Together these used 12 vCPU-hours."]}}